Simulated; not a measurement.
{"formula": "Ba2Si5N8", "space_group": "Pmn2_1", "property": "band gap", "method": {"name": "HSE06, without phonons or spin–orbit coupling, but for the values that name the coupling", "program": "dft"}, "values": {"band_gap_eV": 4.13, "gap_type": "direct", "valence_top_at": "Γ", "conduction_bottom_at": "Γ", "least_direct_gap_eV": 4.13, "band_gap_with_spin_orbit_eV": 4.14}, "measured": ["The measured optical gap is 4.43 eV, at an unstated temperature, by diffuse reflection, on a powder, taken here to be of the form with space group Pmn2_1 (Van den Eeckhout et al., Materials, 2011).", "A measured optical gap includes the effect of vibrations, which usually narrow it, by as much as 1 eV in the widest gaps. The exciton's binding lowers it too, and only some calculations include that. It can lie above a calculated one where the gap is indirect or forbidden, or where it is read from a Tauc plot, which depends on the kind of transition that is assumed.", "Measured: band gap 4.43 eV (orthorhombic, powder, diffuse reflection spectroscopy).", "Measured: optical gap 4.0 eV (reflection spectrum).", "Measured: optical gap 3.98 eV (approximate).", "Measured: optical gap 4.0 eV (approximate, reflection spectra)."], "structure": {"cell": {"a": 5.783, "b": 6.968, "c": 9.387}, "sites": [["Ba", "2a", 0, 0.1201, 0], ["Ba", "2a", 0, 0.1443, 0.3676], ["Si", "2a", 0, 0.5804, 0.9073], ["Si", "2a", 0, 0.6002, 0.4713], ["Si", "2a", 0, 0.9476, 0.6903], ["Si", "4b", 0.2493, 0.6639, 0.1887], ["N", "2a", 0, 0.4236, 0.6032], ["N", "2a", 0, 0.5817, 0.0974], ["N", "2a", 0, 0.8013, 0.8385], ["N", "2a", 0, 0.8243, 0.5327], ["N", "4b", 0.2383, 0.0947, 0.6982], ["N", "4b", 0.2469, 0.5541, 0.3611]], "relaxed_in": "r²SCAN", "starting_structure": "a calculated one from the Materials Project"}, "ground_state": {"method": "r²SCAN", "program": "dft", "energy_above_hull_meV_per_atom": 0, "band_gap_eV": 3.33, "magnetic_order": "none"}, "notes_on_the_results": {"notes": ["The gap with spin–orbit coupling is HSE06's, plus the 0.01 eV that the coupling adds to the gap in r²SCAN on this structure."], "on_the_method": {"known_error": "In our tests on crystals other than halides to which it gave 4 to 6 eV, HSE06 missed 14 measured band gaps by 0.4 eV on average, nearly always too narrow, and 28 edges of absorption by as much, either way."}}, "run_times": {"this_property": ["HSE06 single point with band energies (30 atoms, 18 k-points, bands at 2 k-points): 76 s on 16 vCPUs (AMD EPYC).", "r²SCAN+SOC single point with band energies (30 atoms, 24 k-points, with a search for the band edges): 8.4 min on 16 vCPUs (AMD EPYC).", "Together these used 2.6 vCPU-hours.", "Of these, the runs added for a study of the band edges with spin–orbit coupling used 2.3 vCPU-hours."]}}